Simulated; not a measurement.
{"formula": "RbSb2Se4", "space_group": "P-1", "property": "spin–orbit splittings at the band edges", "method": {"name": "r²SCAN with spin–orbit coupling", "program": "dft", "known_error": "In our tests on 11 semiconductors with no atom heavier than tellurium, r²SCAN's split-off energies were typically 5% under the measured ones (in Carrier and Wei, arXiv:cond-mat/0403409), while its gaps are usually too narrow, and its spin splittings have had only one test against measurement (Sakano et al., arXiv:1205.3005)."}, "notes": ["The bands, and so the gap, were made self-consistent with spin–orbit coupling, with no atom moved.", "The crystal has an inversion, which with time reversal keeps every level twofold, so no band's spins are split.", "Coordinates of k are in the reciprocal axes of the conventional cell.", "The remaining notes are on the crystal's structure and ground state.", "The gap in r²SCAN+rVV10 is typically 20 to 30% too narrow, by our tests."], "structure": {"cell": {"a": 6.486, "b": 7.04, "c": 9.636, "alpha": 80.87, "beta": 85.76, "gamma": 74.5}, "sites": [["Rb", "2i", 0.1759, 0.183, 0.0618], ["Sb", "2i", 0.1595, 0.1858, 0.5436], ["Sb", "2i", 0.439, 0.5999, 0.6678], ["Se", "2i", 0.0871, 0.4881, 0.7148], ["Se", "2i", 0.2182, 0.8527, 0.3847], ["Se", "2i", 0.3232, 0.9335, 0.771], ["Se", "2i", 0.3926, 0.5944, 0.0847]], "relaxed_in": "r²SCAN+rVV10", "starting_structure": "a calculated one from the Materials Project"}, "values": {"r²SCAN_gap_without_the_coupling_eV": 1.24, "r²SCAN_gap_with_the_coupling_eV": 1.22, "valence_top_at": "near k = (−0.02, 0.02, 0.31)", "conduction_bottom_at": "zone-boundary point k = (0.5, 0.5, 0)", "valence_spin_splitting_meV": 0, "valence_spin_splitting_coefficient_α_eV_Å": 0, "conduction_spin_splitting_meV": 0, "conduction_spin_splitting_coefficient_α_eV_Å": 0}, "ground_state": {"method": "r²SCAN+rVV10", "program": "dft", "energy_above_hull_meV_per_atom": 0, "magnetic_order": "none"}, "notes_on_the_results": {"notes": ["Without the coupling, neither edge is a threefold level that lies clear of the other bands, so no split-off energy is given."]}, "run_times": {"this_property": ["r²SCAN single point, 2 runs (14 atoms): 9 s (24 k-points) and 23 s (100 k-points) on 4 vCPUs (AMD EPYC 9R45).", "r²SCAN single point with band energies, 4 runs (14 atoms, 24 k-points): from 20 s (bands at 15 k-points) to 59 s (bands at 61 k-points) on 4 vCPUs, summing to 2.7 min.", "r²SCAN+SOC single point with band energies (14 atoms, 24 k-points, with a search for the band edges over many further k-points): 22 s on 16 vCPUs (AMD EPYC).", "Together these used 19 vCPU-minutes."]}}